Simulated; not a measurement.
{"formula": "Gd5Fe2B6", "space_group": "R-3m", "property": "orbital make-up of the electronic states", "method": {"name": "r²SCAN, with Löwdin's projections of the states", "program": "our DFT code", "known_error": "In our tests on 61 crystals, our DFT code and VASP agreed within 0.05 eV on a centre and 1 point on a share nine times in ten, but another choice of orbitals often changes a share by 10 to 60% of itself, and typically moves a centre by 0.1 eV, or by 0.3 for an early metal's d and 0.7 for a metal's p."}, "notes": ["Our DFT code projects the states on free atoms' orbitals, made orthogonal by Löwdin's method, and our own script averages over energy, so counts and shares are approximate.", "A shell's centre is the mean energy of the middle 80% of its filled states, over all its element's atoms, and its marks are the means around their 10% and 90% points. Its count includes its share of the bonds, so a formally empty shell has one too.", "r²SCAN puts Gd's filled 4f states about 3 eV too high, and its empty ones too low.", "Energies are from the Fermi level, and states are counted down to −12 eV, or −17 for Gd 5d and B 2p. A shell may have gaps between its marks, so its centre is a mean and needn't be a level. Weight in a distant band can pull a mark far out, and the centre too.", "Densities of states are of both spins, and are converged to about 5%, except beside narrow peaks and in dips. Those at the Fermi level are averaged over about 0.1 eV, so beside a steep edge they take in its tail.", "The rest of the states lies in shells that aren't named, such as most elements' outer s, or in no orbital, as between the atoms. Most metals' empty p shells aren't projected on, so their neighbours' counts and shares take in part of that weight.", "The d shell of Gd is wide enough to take in part of the neighbours' states, so its weight in the filled states and at the Fermi level can be too high.", "These states are calculated without spin–orbit coupling, which would split Gd 4f.", "The remaining notes are on the crystal's structure and ground state.", "r²SCAN can give a metal moments that are too large, or that the real one lacks, and can choose the wrong order."], "structure": {"cell": {"a": 5.421, "c": 23.984}, "sites": [["Gd", "3a", 0, 0, 0], ["Gd", "6c", 0, 0, 0.2501], ["Gd", "6c", 0, 0, 0.4165], ["Fe", "6c", 0, 0, 0.1196], ["B", "18g", 0.333, 0, 0.5]], "relaxed_in": "r²SCAN", "starting_structure": "a calculated one from the Open Quantum Materials Database"}, "values": {"filled_shells": {"Gd 5d": {"electrons_per_atom": 2.2, "centre_eV": -1.9, "lower_mark_eV": -6.3, "upper_mark_eV": -0.4}, "Gd 4f": {"electrons_per_atom": 7.0, "centre_eV": -5.12, "lower_mark_eV": -5.3, "upper_mark_eV": -5.0}, "Fe 3d": {"electrons_per_atom": 6.8, "centre_eV": -2.26, "lower_mark_eV": -4.9, "upper_mark_eV": -0.7}, "B 2p": {"electrons_per_atom": 2.5, "centre_eV": -4.53, "lower_mark_eV": -9.0, "upper_mark_eV": -1.5}}, "states_at_the_fermi_level_per_eV_per_atom": 0.51, "mean_states_per_eV_per_atom_in_ranges_from_the_fermi_level": {"−1.5 to 0 eV": 0.68, "−0.3 to 0 eV": 0.45, "0 to 0.3 eV": 0.51, "0 to 1.5 eV": 0.52}, "shares_at_the_fermi_level_percent": {"Gd 5d": 41, "Fe 3d": 28, "B 2p": 9, "Gd 4f": 2, "the rest": 20}, "states_at_the_fermi_level_per_eV_per_atom_of_its_element": {"Gd 5d": 0.54, "Gd 4f": 0.024, "Fe 3d": 0.94, "B 2p": 0.1}}, "ground_state": {"method": "r²SCAN", "program": "our DFT code", "energy_above_hull_meV_per_atom": 0, "magnetic_order": "ferrimagnetic"}, "notes_on_the_results": {"notes": ["Within 1.5 eV of the Fermi level the density of states, per eV and atom and averaged over about 0.1 eV, is highest (1.15) at −1.25 eV. It stays above half of that from −2.08 to −0.88 eV, which reaches beyond those 1.5 eV. Within 1.5 eV of the Fermi level it is lowest (0.21) at +0.70 eV."]}, "run_times": {"this_property": ["Our DFT code, r²SCAN single point with density of states (13 atoms, 8×8×8 k-mesh, 14×14×14 k-mesh for the density of states, spin-polarised): 89 s on 16 vCPUs (AMD EPYC)."]}}